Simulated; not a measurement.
{"formula": "CaMgVF6", "space_group": "P-31c", "property": "refractive index and optical absorption", "method": {"name": "r²SCAN+U by independent particles, moved to HSE06's gap, without excitons, local fields, phonons or spin–orbit coupling", "program": "dft", "known_error": "We have no test on magnets, and in our tests on 54 other crystals with direct gaps over 1.2 eV, it missed the refractive index measured below the gap by 3% on average."}, "notes": ["In a magnet one shift for all transitions is crude, and those within an ion's own shell, which colour many such crystals, are missing.", "The onsets share the error of HSE06's gap. In our tests on 44 magnetic insulators of 3d metals, HSE06 missed the measured gap, mostly an edge of absorption, by 0.7 eV on average, and was usually too wide.", "The remaining notes are on the crystal's structure and ground state.", "In our tests on five chlorides and bromides, the gap in r²SCAN with a U was up to 1.5 eV too narrow. We have tested no fluoride, whose gap may be several eV too narrow.", "r²SCAN+U can choose the wrong magnetic order, or give one to a crystal that really has none."], "caution": "The crystal's structure or ground state is in some doubt; see the notes after the results.", "structure": {"cell": {"a": 5.296, "c": 9.635}, "sites": [["Ca", "2b", 0, 0, 0], ["Mg", "2c", "1/3", "2/3", 0.25], ["V", "2d", "2/3", "1/3", 0.25], ["F", "12i", 0.0139, 0.3563, 0.1379]], "relaxed_in": "r²SCAN+U (U = 1 eV on V)", "starting_structure": "a calculated one from the Alexandria database"}, "values": {"refractive_index_at_long_wavelengths": 1.45, "electronic_permittivity": 2.1, "refractive_index_at_589_nm": 1.46, "refractive_index_at_589_nm_by_polarisation": {"across c": 1.46, "along c": 1.45}, "birefringence_at_long_wavelengths": 0.008, "birefringence_at_589_nm": 0.008, "abbe_number": 85, "onset_of_direct_absorption_at_1_per_μm_eV": 5.11, "onset_above_band_gap_eV": 1.24, "onset_of_direct_absorption_at_10_per_μm_eV": 9.56, "direct_absorption_at_589_nm_per_μm": 0, "efficiency_of_an_ideal_solar_cell_0.5_μm_thick_by_direct_absorption_percent": 0.0}, "ground_state": {"method": "r²SCAN+U", "program": "dft", "energy_above_hull_meV_per_atom": 31, "magnetic_order": "ferromagnetic", "kind_of_order_is_decided_in_this_method": false}, "notes_on_the_results": {"notes": ["Every transition is moved up by 0.99 eV, which makes the least direct gap 3.89 eV, as in HSE06. That is also its band gap, to within 0.02 eV.", "The transition across r²SCAN+U's least direct gap, at Γ, is forbidden or nearly so: its Kane energy 2|p|²/m is under 0.01 eV. No transition at that point up to 3.0 eV higher has a mean Kane energy of 1 eV.", "Direct absorption that is under 1 per μm, but can still matter in a thick piece, begins at the least direct gap of 3.89 eV.", "The polarisations' onsets lie close together: their spread, from where one reaches 1 per μm to where all do, is 0.07 eV.", "Up to 11 eV, the mean ε₂, smoothed, has a peak of 0.27 at 6.4 eV.", "The remaining notes are on the crystal's structure and ground state.", "The magnetic order is undecided, since the lowest states are too close to rank with confidence.", "The gap depends on the order: in r²SCAN+U and on the same k-points, another state, with opposed spins and no net moment, has a gap that is 0.13 eV wider."]}, "run_times": {"this_property": ["HSE06 single point with band energies (18 atoms, 48 k-points, bands at 2 k-points, spin-polarised): 47 s on 16 vCPUs (AMD EPYC).", "r²SCAN+U single point with independent-particle optics, 2 runs (18 atoms, 196 k-points, spin-polarised): 30 s (1 k-point for the optics, 48 empty bands) and 5.8 min (72 empty bands) on 16 vCPUs (AMD EPYC).", "Together these used 1.9 vCPU-hours."]}}